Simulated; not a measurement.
{"material": "amorphous Sn₄₈Ge₂₀In₁₆Zn₁₆ oxide", "nominal_atomic_percent": {"Ge": 7.25, "In": 5.8, "O": 63.77, "Sn": 17.39, "Zn": 5.8}, "how_its_cells_were_made": "The learned potential PET-MAD-S 1.6 cooled 6 melts of about 101 atoms (starting temperature 3200 to 3800 K) at 71 to 84 K/ps, with its pressure corrected to DFT's, to 45% of their starting temperature, and then to 300 K in a few ps. VASP, in r²SCAN+rVV10 without spin, then relaxed each glass's atoms and volume at 0 K. Springs kept the hot anions from pairing. So fast a quench leaves more disorder than a real glass has, and the composition may really crystallise or unmix.", "cells": 6, "density": {"method": "The volume that VASP's r²SCAN+rVV10 gave after the learned potential's quench.", "known_error": "It was 4% from the measured density (root mean square) in 45 oxide glasses and dense films.", "g_per_cm3": 6.17}, "thermal_conductivity": {"method": "Calculated by the harmonic theory of Allen and Feldman, in r²SCAN+rVV10 without spin, by our plane-wave PAW DFT code. That relaxed each cell's atoms again at its volume, to 0.003 eV/Å, and found its force constants by perturbation theory, at 500 eV and Γ. They were interpolated to 4×4×4 wavevectors, with the long-ranged forces of the Born charges. A mode's diffusivity sums its couplings to the others by the heat flux, and we gave that sum's delta function a Gaussian's standard deviation of 1.1 meV, which is four spacings of the lower half of the modes. The modes have Bose–Einstein statistics, and the structure is frozen at every temperature. Anharmonicity, the long free paths of sound waves, any electrons' heat and a film's interfaces are left out.", "known_error": "It usually reads low, and it failed its check on films. For about 55 bulk oxide glasses at room temperature, it gave a median 0.8 of the measured value, and 0.65 to 1.1 for eight in ten. About a quarter of those were measured as diffusivities, which we multiplied by our own heat capacities. For 19 oxide and nitride films the median was 0.8 too, but that range was 0.5 to 1.6, and it predicted the changes between one laboratory's films no better than assuming none. In–Zn and In–Ga–Zn oxides read 0.45 to 0.75, and no oxide of Hf or Zr could be checked. Other temperatures are nearly unchecked, and the cold values can be much lower still, as Si₃N₄'s was at 100 K.", "numerical_tests": "In tests on three to fourteen oxide cells each, other k-points, a higher cutoff or HSE06 moved the value at 300 K by under 2%. Twice the atoms moved Al₂O₃'s by 2%, and SiO₂'s by −1 ± 8%. VASP's force constants, with our own sum, agreed within 3% in two cells.", "at_300_k_w_per_m_k": 0.773, "its_standard_error_over_the_cells": 0.02, "by_cell_at_300_k_w_per_m_k": {"1": 0.724, "2": 0.794, "3": 0.739, "4": 0.765, "5": 0.828, "6": 0.787}, "thermal_diffusivity_at_300_k_mm2_per_s": 0.311, "by_temperature_w_per_m_k": {"100 K": 0.421, "150 K": 0.561, "200 K": 0.657, "250 K": 0.725, "300 K": 0.773, "400 K": 0.832, "500 K": 0.864, "600 K": 0.884}}, "minimum_thermal_conductivity": {"method": "Cahill and Pohl's formula, for comparison, with the speeds of sound from Voigt's averages of VASP's r²SCAN+rVV10 elastic constants. For those a learned potential proposed how the ions follow a strain.", "known_error": "For about 75 oxides and nitrides, the value at 300 K was a median 1.0 times the measured one, and 0.7 to 1.6 for eight in ten. Such cells' Young's moduli average about a fifth under the measured ones, so the speeds are probably a tenth low.", "longitudinal_and_transverse_speeds_km_per_s": [5.29, 2.73], "at_300_k_w_per_m_k": 0.98, "at_high_temperature_w_per_m_k": 1.1}, "thermodynamics": {"method": "Our harmonic sums over the same r²SCAN+rVV10 modes of our DFT code, at constant volume.", "known_error": "They weren't checked against measurements. They leave out anharmonicity, expansion, the glass transition and the configurational entropy.", "heat_capacity_j_per_g_k": {"100 K": 0.17, "150 K": 0.253, "200 K": 0.318, "250 K": 0.366, "300 K": 0.402, "400 K": 0.449, "500 K": 0.476, "600 K": 0.492}, "vibrational_entropy_at_300_k_j_per_k_and_mole_of_atoms": 19.9, "zero_point_energy_mev_per_atom": 68.7}, "vibrations": {"method": "Our sums over the same harmonic r²SCAN+rVV10 modes and Allen–Feldman diffusivities of our DFT code, with the cells pooled. A participation ratio is 1 where all atoms share a mode's energy equally.", "known_error": "They weren't checked against measurements. In four cells of various glasses, VASP's wavenumbers agreed within about 5 cm⁻¹ (root mean square). So small a cell describes the lowest band poorly, and overstates a localised mode's participation ratio.", "columns": ["per cent of the modes", "their mean diffusivity in mm²/s", "per cent of the conductivity at 300 K", "their mean participation ratio at Γ", "per cent of the infrared intensity at Γ, by the Born charges of every cell"], "by_wavenumber_per_cm": {"0 to 50": [1.4, 0.998, 5.8, 0.21, 0.1], "50 to 100": [7.5, 0.491, 15.6, 0.26, 1.0], "100 to 150": [10.4, 0.411, 17.6, 0.31, 1.7], "150 to 200": [9.7, 0.375, 14.7, 0.39, 3.8], "200 to 250": [9.1, 0.306, 10.8, 0.4, 5.6], "250 to 300": [8.1, 0.254, 7.6, 0.39, 6.7], "300 to 350": [6.8, 0.206, 4.9, 0.35, 8.5], "350 to 400": [5.5, 0.204, 3.7, 0.29, 9.6], "400 to 450": [5.5, 0.227, 3.8, 0.25, 11.3], "450 to 500": [6.2, 0.232, 4.1, 0.26, 10.7], "500 to 550": [5.4, 0.235, 3.3, 0.25, 9.9], "550 to 600": [5.3, 0.24, 3.0, 0.22, 8.6], "600 to 650": [4.7, 0.216, 2.2, 0.2, 6.1], "650 to 700": [4.5, 0.177, 1.5, 0.16, 5.6], "700 to 750": [4.0, 0.117, 0.8, 0.13, 4.5], "750 to 800": [3.2, 0.103, 0.5, 0.09, 3.3], "800 to 850": [1.8, 0.046, 0.1, 0.04, 2.1], "850 to 900": [0.6, 0.021, 0.0, 0.03, 0.6], "900 to 950": [0.2, 0.008, 0.0, 0.02, 0.2]}}, "dielectric_response": {"method": "Perturbation theory in r²SCAN+rVV10 by our DFT code, on a shifted 2×2×2 mesh, with the ions' part from the harmonic modes at Γ. One soft mode can dominate that part in a cell, so these are medians over every cell.", "known_error": "These weren't themselves checked against measurements. In 356 oxide cells both constants were a median 2% above those of a method in VASP, whose static constant erred by about 25% against measured oxides. That one was 1.6 to 1.8 times too high for five of nine films with much La or Zr, and only 0.4 to 0.6 of the four highest measured constants, those of Nb₂O₅, SrTa₂O₆, LaLuO₃ and a bismuth borate.", "electronic_dielectric_constant": 4.11, "static_dielectric_constant": 13.4, "mean_born_charges_e": {"Ge": 3.57, "In": 3.36, "O": -2.03, "Sn": 4.06, "Zn": 2.26}}, "run_times": ["r²SCAN+rVV10 relaxation, perturbation theory with a field and Allen–Feldman sums in our DFT code, 6 runs (99 to 102 atoms): 532 to 819 s each on 16 vCPUs (AMD EPYC)."]}